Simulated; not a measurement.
{"formula": "K5AuO2Se", "space_group": "P4/mmm", "property": "refractive index and optical absorption", "method": {"name": "r²SCAN+rVV10 by independent particles, moved to HSE06's gap, without excitons, local fields, phonons or spin–orbit coupling", "program": "dft", "known_error": "In our tests on 54 crystals with direct gaps over 1.2 eV, it missed the refractive index measured below the gap by 3% on average, while Abbe numbers were about a quarter too high, and absorption near the edge was often only half the measured."}, "notes": ["If p, d or f levels of Au form a band edge, spin–orbit coupling mixes them, which can brighten a weak or forbidden transition, though not one that parity forbids, and can shrink the spread between polarisations.", "The onsets share the error of HSE06's gap. In our tests on 150 semiconductors to which it gave 1 to 4 eV, HSE06 missed the measured gap by 0.3 eV on average, and was up to about 1 eV too narrow in ionic ones.", "The remaining notes are on the crystal's structure and ground state.", "In our tests on compounds of Rh, Ir, Pd, Pt or Au with oxygen or a halogen, the gap in r²SCAN+rVV10 was typically 30 to 50% narrower than HSE06's, which may itself be too wide.", "With spin–orbit coupling a gap in r²SCAN+rVV10 is usually too narrow, so it needn't be nearer the real one than the gap without."], "caution": "Some of these results are doubtful; see the notes after them.", "structure": {"cell": {"a": 5.237, "c": 9.073}, "sites": [["K", "1a", 0, 0, 0], ["K", "4i", 0, 0.5, 0.2501], ["Au", "1b", 0, 0, 0.5], ["O", "2g", 0, 0, 0.28], ["Se", "1c", 0.5, 0.5, 0]], "relaxed_in": "r²SCAN+rVV10", "starting_structure": "a calculated one from the Open Quantum Materials Database"}, "values": {"refractive_index_at_long_wavelengths": 1.77, "electronic_permittivity": 3.13, "refractive_index_at_589_nm": 1.83, "refractive_index_at_589_nm_by_polarisation": {"across c": 1.78, "along c": 1.92}, "birefringence_at_long_wavelengths": 0.11, "birefringence_at_589_nm": 0.141, "abbe_number": null, "onset_of_direct_absorption_at_1_per_μm_eV": 3.12, "onset_above_band_gap_eV": 0.53, "onset_of_direct_absorption_at_10_per_μm_eV": 3.99, "direct_absorption_at_589_nm_per_μm": 0, "efficiency_of_an_ideal_solar_cell_0.5_μm_thick_by_direct_absorption_percent": 2.7}, "ground_state": {"method": "r²SCAN+rVV10", "program": "dft", "energy_above_hull_meV_per_atom": 0, "magnetic_order": "none"}, "notes_on_the_results": {"notes": ["Every transition is moved up by 1.11 eV, which makes the least direct gap 2.71 eV, as in HSE06. The band gap in HSE06 is 2.59 eV, and without phonons nothing is absorbed between the two.", "The transition across r²SCAN+rVV10's least direct gap, at X, is forbidden or nearly so: its Kane energy 2|p|²/m is under 0.01 eV. The first transition at that point whose mean Kane energy is 1 eV or more lies 2.46 eV higher.", "Direct absorption that is under 1 per μm, but can still matter in a thick piece, begins at the least direct gap of 2.71 eV.", "Some polarisation reaches 1 per μm at 3.07 eV, and at 3.54 eV all of them do, a spread of 0.47 eV. By axis, it is first reached at 3.54 eV across c and 3.07 eV along c.", "Up to 10 eV, the mean ε₂, smoothed by 0.1 eV, has peaks of 1.2 at 4.4 eV, 4.0 at 7.1 eV and 4.3 at 8.0 eV.", "The mean index rises by 0.0518 from 656 to 486 nm, for an Abbe number of 16.0, which doesn't count, since the crystal absorbs at or near those wavelengths.", "Sunlight (AM1.5G) offers 5.2 mA/cm² above the band gap of 2.59 eV, of which a film 500 nm thick on a mirror, with no reflection at its front, absorbs 1.3 by direct transitions. With only the radiative loss of a perfect absorber with that gap, a film's efficiency would be 2.7%.", "Spin–orbit coupling, which is left out, narrows the least direct gap by 0.06 eV, and may move the onsets by as much."]}, "run_times": {"this_property": ["HSE06 single point with band energies (9 atoms, 75 k-points, bands at 4 k-points): 34 s on 16 vCPUs (Intel Xeon).", "r²SCAN+rVV10 single point with independent-particle optics (9 atoms, 64 k-points, 91 bands, k·p interpolation between the k-points): 54 s on 4 vCPUs (Intel Xeon).", "r²SCAN+rVV10 single point with independent-particle optics (9 atoms, 64 k-points, 1 k-point for the optics, 17 empty bands): 29 s on 4 vCPUs (Intel Xeon).", "Together these used 15 vCPU-minutes."]}}